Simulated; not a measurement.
{"formula": "Na2TiF6", "space_group": "P321", "property": "surface energy and band edges", "of": {"face": "(0 0 0 1)", "terminations": ["6 F, with Na3Ti2 at 1.07 Å beneath it as cut", "3 F, with Na3Ti at 1.07 Å beneath it as cut"]}, "method": {"name": "r²SCAN on a slab", "program": "dft"}, "notes": ["The cut breaks 12.4 Na–F (2.21 to 2.32 Å) bonds per nm², for the two new faces together.", "The slab's two sides differ, so its energy and stress are their means, and any pair of numbers is in the order of the terminations.", "The slab is bare and stoichiometric. A learned potential (PET-OMat) chose its cut.", "The remaining notes are on the crystal's structure and ground state.", "The gap of a halide in r²SCAN is typically 25 to 35% too narrow, by our tests."], "caution": "Some of these results are doubtful; see the notes after them.", "values": {"mean_surface_energy_J_per_m2": null, "ionisation_energy_eV": null, "electron_affinity_eV": null}, "structure": {"cell": {"a": 9.163, "c": 5.076}, "sites": [["Na", "3e", 0.3724, 0, 0], ["Na", "3f", 0.708, 0, 0.5], ["Ti", "1a", 0, 0, 0], ["Ti", "2d", "1/3", "2/3", 0.5001], ["F", "6g", 0.0837, 0.1933, 0.7898], ["F", "6g", 0.1407, 0.5904, 0.7108], ["F", "6g", 0.2252, 0.4728, 0.2897]], "relaxed_in": "r²SCAN", "starting_structure": "a calculated one from the Materials Project", "slab": {"atoms": 108, "thickness_A": 20.3, "surface_cell": {"a": 9.16, "b": 9.16, "gamma": 120.0}}}, "ground_state": {"method": "r²SCAN", "program": "dft", "energy_above_hull_meV_per_atom": 0, "magnetic_order": "none"}, "notes_on_the_results": {"notes": ["As cut, the slab has an electric field inside, from a polar cut or from charge that passes between its sides, and it wasn't relaxed. Another termination of this face needn't have one. Such a field tilts a slab's levels, and makes its energy depend on its thickness. So its figures are unreliable, and none is given as a value."], "on_the_method": {"known_error": "None applies, since it gives no value."}}, "run_times": {"this_property": ["The learned potential PET-OMat, first guess at the structure, which DFT may not use (27 atoms): 8 s on 4 vCPUs (Intel Xeon).", "The learned potential PET-OMat, screening and relaxations of candidate slabs, 5 runs: from 81 s (at most 128 atoms, 1 face) to 9.3 min (at most 200 atoms, 3 faces) on 16 vCPUs (AMD EPYC), summing to 24 min.", "r²SCAN single point, 14 runs: from 11 s (54 atoms, 12 k-points, cell with vacuum) to 10 min (135 atoms, 36 k-points, cell with vacuum) on 16 vCPUs, summing to 26 min.", "r²SCAN single point, 4 runs (27 atoms): from 20 s to 41 s (both of those: 48 k-points) on 4 vCPUs (Intel Xeon), summing to 1.8 min.", "r²SCAN relaxation in a fixed cell, 4 runs (8 k-points, cell with vacuum): from 30 s (81 atoms, 7 steps) to 71 s (54 atoms, 7 steps) on 16 vCPUs, summing to 3.6 min.", "r²SCAN single point with band energies, 2 runs (cell with vacuum): 42 s (81 atoms, 12 k-points, bands at 18 k-points) and 85 s (135 atoms, 8 k-points, bands at 22 k-points) on 16 vCPUs (AMD EPYC).", "r²SCAN single point with band energies, 2 runs (27 atoms, bands at 1 k-point): 12 s (16 k-points) and 20 s (36 k-points) on 4 vCPUs (Intel Xeon).", "HSE06 single point with band energies (27 atoms, 16 k-points, bands at 2 k-points): 22 s on 16 vCPUs (AMD EPYC).", "HSE06 single point, 2 runs (cell with vacuum): 83 s (54 atoms, 6 k-points) and 2.0 min (81 atoms, 3 k-points) on 16 vCPUs (Intel Xeon).", "Together these used 16 vCPU-hours.", "These runs were for 5 cuts of its faces together."]}}